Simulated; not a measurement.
{"formula": "CsTl3(SeO3)2", "space_group": "P-3", "property": "spin–orbit splittings at the band edges", "method": {"name": "r²SCAN with spin–orbit coupling", "program": "dft", "known_error": "In our tests on 11 semiconductors with no atom heavier than tellurium, r²SCAN's split-off energies were typically 5% under the measured ones (in Carrier and Wei, arXiv:cond-mat/0403409), while its gaps are usually too narrow, and its spin splittings have had only one test against measurement (Sakano et al., arXiv:1205.3005)."}, "notes": ["The bands, and so the gap, were made self-consistent with spin–orbit coupling, with no atom moved.", "The crystal has an inversion, which with time reversal keeps every level twofold, so no band's spins are split.", "The remaining notes are on the crystal's structure and ground state.", "The gap in r²SCAN is typically 20 to 30% too narrow, by our tests.", "With spin–orbit coupling a gap in r²SCAN is usually too narrow, so it needn't be nearer the real one than the gap without."], "structure": {"cell": {"a": 6.299, "c": 7.525}, "sites": [["Cs", "1a", 0, 0, 0], ["Tl", "1b", 0, 0, 0.5], ["Tl", "2d", "1/3", "2/3", 0.1588], ["Se", "2d", "1/3", "2/3", 0.6442], ["O", "6g", 0.1107, 0.4048, 0.7404]], "relaxed_in": "r²SCAN", "starting_structure": "a calculated one, made by putting other elements into a structure from the Materials Project or the Crystallography Open Database and relaxing it with the learned potential PET-OMat"}, "values": {"r²SCAN_gap_without_the_coupling_eV": 3.21, "r²SCAN_gap_with_the_coupling_eV": 2.86, "valence_top_at": "Γ", "conduction_bottom_at": "A", "valence_spin_splitting_meV": 0, "valence_spin_splitting_coefficient_α_eV_Å": 0, "conduction_spin_splitting_meV": 0, "conduction_spin_splitting_coefficient_α_eV_Å": 0}, "ground_state": {"method": "r²SCAN", "program": "dft", "energy_above_hull_meV_per_atom": 40, "magnetic_order": "none"}, "notes_on_the_results": {"notes": ["Without the coupling, neither edge is a threefold level that lies clear of the other bands, so no split-off energy is given."]}, "run_times": {"this_property": ["r²SCAN+SOC single point with band energies (12 atoms, 36 k-points, with a search for the band edges over many further k-points): 12 s on 16 vCPUs (Intel Xeon)."]}}